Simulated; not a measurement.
{"formula": "ScCo2P2", "space_group": "I4/mmm", "property": "magnetic ground state among collinear orders", "method": {"name": "r²SCAN", "program": "our DFT code", "known_error": "On metals of V to Ni other than oxides and halides in our tests, it told rightly whether a magnet has a net moment or is an antiferromagnet in 82 of 96, made strong magnets' net moments 14% too large on average, and gave moments to 13 of 22 that have no magnetic order. Its competing phases and elements may have used any of our builds. Put on one zero, their energies agreed within 0.13 meV per atom in nine of ten, but about one magnetic run in fifty ended in another state."}, "notes": ["The moments are spins alone, and a site's is that within a sphere whose radius is about 0.4 of its atom's shortest bond.", "r²SCAN puts the magnetic metals Cr, Fe and Co too low in energy beside many of their compounds, so one that has been made can seem unstable, most of all where that element is among its competing phases.", "Plain r²SCAN's moments in the antiferromagnetic metals that we tested were about right where the measured ones are large, but 1 to 2 μB too high where those are about 2 μB or less. Plain r²SCAN also gives moments, small or large, to many metals that have no magnetic order."], "caution": "Some of these results are doubtful; see the notes after them.", "structure": {"cell": {"a": 3.731, "c": 9.099}, "sites": [["Sc", "2a", 0, 0, 0], ["Co", "4d", 0, 0.5, 0.25], ["P", "4e", 0, 0, 0.3768]], "relaxed_in": "r²SCAN", "starting_structure": "a calculated one from the Open Quantum Materials Database"}, "values": {"magnetic_order": "antiferromagnetic", "kind_of_order_is_decided_in_this_method": true, "net_moment_μB_per_formula_unit": 0.0, "site_moments_μB": {"Co": [0.75, -0.75]}, "list_of_orders": [{"order": "the ground state's order (spins opposed in none of the Co–Co pairs at 2.64 Å and half at 4.55 Å)", "energy_meV_per_magnetic_atom": -5.2}, {"order": "spins opposed in none of the Co–Co pairs at 2.64 Å and all at 4.55 Å", "energy_meV_per_magnetic_atom": -4.5}, {"order": "parallel spins", "energy_meV_per_magnetic_atom": 0}, {"order": "spins opposed in 1/4 of the Co–Co pairs at 2.64 Å and all at 4.55 Å", "energy_meV_per_magnetic_atom": 37}]}, "ground_state": {"method": "r²SCAN", "program": "our DFT code", "energy_above_hull_meV_per_atom": 9}, "repeats": [{"of": "relaxation and ground state", "report": ["VASP relaxed ScCo₂P₂ again in r²SCAN, from our DFT code's structure but with its own starting spins, with VASP's own PAW files and energies of the elements. Our DFT code's values are in brackets.", "It has space group I4/mmm, with a = 3.729 Å (3.731 Å), c = 9.093 Å (9.099 Å), and no atom shifted by more than 0.002 Å within the cell.", "Formation energy: −0.979 eV per atom (−0.984).", "Volume: 12.64 Å³ per atom (12.67).", "Gap: 0.00 eV (0.00).", "Net moment: 0.00 μB per formula unit (0.00).", "Largest site moment: 0.75 μB (0.75).", "Magnetism: antiferromagnetic, with no net moment. Spins are parallel out to 3.73 Å, and opposed in half of the Co–Co pairs at 4.55 Å and in half at 5.26 Å. The spins form (001) layers 4.5 Å apart, two up and two down. The moments within atomic spheres, whose radii are about 0.4 of each atom's shortest bond and so grow with it, are Co ±0.75 μB.", "This is the lowest state found from 12 collinear starts. On the structure relaxed from parallel spins, rougher runs with fewer k-points give the states these energies in meV per Co, by the share of Co–Co pairs that are opposed: this order (none at 2.64 Å and half at 4.55 Å), −3.7; none at 2.64 Å and all at 4.55 Å, −2.2; parallel, 0; 1/4 at 2.64 Å and all at 4.55 Å, +36. With each relaxed and with the full k-points, this state lies 5.4 meV per Co below parallel spins. The list leaves out further states, from +55 up."], "run_times": {"this_calculation": ["VASP, r²SCAN single point, 11 runs: from 60 s (5 atoms, 75 k-points, spin-polarised, light settings) to 13 min (10 atoms, 256 k-points, spin-polarised, light settings) on 4 vCPUs, summing to 66 min.", "VASP, r²SCAN single point, 7 runs (spin-polarised): from 5.2 min (10 atoms, 256 k-points, light settings) to 21 min (20 atoms, 256 k-points) on 16 vCPUs, summing to 79 min.", "The learned potential PET-OMat, finite-difference Hessian to precondition DFT's relaxation, 7 runs: from 9 s (5 atoms) to 13 s (10 atoms) on 4 vCPUs (Intel Xeon), summing to 72 s.", "VASP, r²SCAN relaxation, 6 runs (spin-polarised): from 2.0 min (5 atoms, 288 k-points, 2 steps) to 15 min (10 atoms, 144 k-points, 3 steps) on 16 vCPUs, summing to 52 min.", "VASP, r²SCAN relaxation (20 atoms, 256 k-points, spin-polarised, 2 steps): 32 min on 32 vCPUs (AMD EPYC).", "VASP, r²SCAN single point with band energies (20 atoms, 256 k-points, bands at 62 k-points, spin-polarised): 51 min on 16 vCPUs (Intel Xeon).", "Together these used 70 vCPU-hours."]}}], "notes_on_the_results": {"notes": ["By their coarse meshes of k-points, the list's energies can be several meV off.", "Spins are parallel out to 3.73 Å, and opposed in half of the Co–Co pairs at 4.55 Å and in half at 5.26 Å. The spins form (001) layers 4.5 Å apart, two up and two down.", "This is the lowest state found from 12 collinear starts. The list's distances and energies, per Co, are from rougher runs with fewer k-points, on the structure relaxed from parallel spins. With the two compared states relaxed and with the full k-points, this state lies 7.8 meV per Co below parallel spins. The list leaves out further states, from +52 up."]}}